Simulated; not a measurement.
{"title": "Selective deposition: RuO₄ [ruthenium tetroxide] on a layer of the inhibitor Hthd [2,2,6,6-tetramethyl-3,5-heptanedione (enol)] on amorphous Si₃N₄ with 4.3 NH₂ and 4.3 NH per nm²", "layer": {"each_molecule_binds_by": "Hthd + NH₂* → C₁₁H₁₉O₂* + NH₃", "molecules_in_the_full_cell": 2, "molecules_per_nm2": 1.7, "note": "The layer is taken as given here, whether or not it would form and last at a process's temperature."}, "notation": "A star marks what is bound to the surface, and an inhibitor's group is written as its formula in square brackets.", "series": [{"series": "Selective deposition: RuO₄ [ruthenium tetroxide] on a layer of Hthd [2,2,6,6-tetramethyl-3,5-heptanedione (enol)] on each surface", "what_changes": "the surface"}, {"series": "Selective deposition: each precursor on a layer of Hthd [2,2,6,6-tetramethyl-3,5-heptanedione (enol)] on amorphous Si₃N₄ with 4.3 NH₂ and 4.3 NH per nm²", "what_changes": "the precursor"}, {"series": "Selective deposition: RuO₄ [ruthenium tetroxide] on a layer of each inhibitor on amorphous Si₃N₄ with 4.3 NH₂ and 4.3 NH per nm²", "what_changes": "the inhibitor"}], "method": {"slab": "The slab was cut from a glass that learned NEP potentials quenched from the melt, and that r²SCAN+rVV10 relaxed to zero stress. Its lower part is held, and the cut bonds there are capped with H. The learned PET-MAD-S 1.6 annealed both the glass and the slab's top, and r²SCAN+rVV10 then chose among several forms. Learned potentials proposed the layer's packing. For this record DFT relaxed all but the 39 held atoms of the slab's 163 (Si₃₁C₂₂H₆₂N₄₄O₄), in a periodic cell of 10.73 by 10.87 Å at 87° (1.16 nm²) that is 27.5 Å high. Those atoms and that height are the full layer's.", "dft": "Plane-wave PAW DFT, with a cutoff of 540 eV (around which the plane waves fade out), the Γ point alone, Gaussian smearing of 0.01 eV and a dipole correction. Each gas is one molecule in a box, at the same cutoff. Structures were converged on r²SCAN+rVV10's own forces, to 0.05 eV/Å, or at worst 0.1, unless a doubt says otherwise, by our optimiser, in which a learned potential only chooses the next point. Each energy is then a single point with a search for lower electronic states, magnetic ones included. The values in HSE06-D3(BJ), optB88-vdW and rev-vdW-DF2 are such single points on r²SCAN+rVV10's structures, and not those methods' own minima or saddles.", "search": "The structures were proposed by the potential PET-MAD (PET-MAD-S 1.6, learned from r²SCAN without spin), with D3(BJ) added. For binding, the whole precursor was dropped on the layer from up to 32 starts, and the lowest were briefly annealed with the layer. A reaction's own start counts as bound too, unless the potential's way in to it has a hump that would hinder it. A lower start behind such a hump is noted, or listed as a reaction if it binds by over 1.8 eV. Each search's energies count from the lowest, in DFT, of a few forms of the layer alone, among them any lower one that it had itself made. These reactions were searched, unless a note says otherwise: the sort that is fastest on the clean face and up to two others, at the roomiest places that the layer leaves, and the likeliest of a few sorts of attack on the inhibitor. For each, the precursor was lowered into the layer from up to 32 starts, held with its bonds half made, and annealed. The lowest structures were climbed to saddles, or scanned along those bonds. Where the top was low, the precursor was also drawn back out by stages, to look for a higher point on its way in. DFT then converged the best path's top and its products, but didn't follow the path between them. A saddle has a negative curvature in DFT along the reacting bonds, and may have soft unstable motions besides. Where none was reached, the top is a structure that springs held, without the springs' energy, which can lie above or below the true saddle. Where the way in has a top too, the values are for the one whose free energy at 500 K is estimated to be higher, and each rate takes whichever is higher by its own method and temperature. A second learned potential also annealed some of the best structures, and its structure is used where DFT found that clearly lower. A lower pose or path, or another reaction altogether, may exist.", "states": "All of these are r²SCAN+rVV10's, unless a key names another method. An atom's number is its place in the cell, and a bonded neighbour is any atom within about 1.3 times the sum of the covalent radii, which at a saddle can be a mere contact. Energies count from the surface before the step, with any arriving gas far away. A slab's gap and edges are those of the whole thin slab at its k-points, surface states and underside included, so they aren't the material's own. The dipole is the whole cell's, and is positive where its positive end is on top. The room above a site is the mean distance to the inhibitors' nearest heavy atom from points 1.5, 3 and 4.5 Å above it, each counted up to 6 Å. Positions are those of the precursor and the atoms that hold it, with the vacuum along +z.", "rates": "Rates are by transition-state theory, from each named method's energies on r²SCAN+rVV10's structures, with a value for each temperature. The spread is the range of the methods' logarithms. rev-vdW-DF2 and optB88-vdW are close kin, so their agreement shows little. Gases are ideal, with their translation, rigid rotation, symmetry number and spin. Calculated vibrations are r²SCAN+rVV10's harmonic ones, of the whole molecule and of the surface's light atoms that it engages. A small imaginary one counts as real, and any under 50 cm⁻¹ is raised to that. Estimated vibrations come from a rule of ours, which turns a gas's rigid motions into soft vibrations and is fitted to calculated ones, so their prefactors are only typical ones. On 919 calculated states, most of them outside that fit, it misses the free energy's thermal part by 12% on average (about 13-fold in a rate at 280 °C), and by far more with bulky ligands, so it's shifted to match a like calculated state where there is one. Every site is taken to cover 0.2 nm², to match the calculated one, to ignore its neighbours and to trap each molecule that strikes it while it's empty. Desorption follows from that by detailed balance. “At once” marks a constant over kT/h, about 10¹³ s⁻¹, where this theory fails and no spread is given. A reaction's rate is how fast an unreacted site is converted for good, if that were its only reaction. A product can fall back until its by-product leaves, or until a further step uses it up, which is assumed to take a second. Only the time that a site spends unreacted is counted, so a rate can exceed that step's. The rate includes the wait for a molecule, so it can't exceed the collisions, and methods that all reach that limit may still differ on the barrier. Tunnelling, other conformers and a weakly bound molecule's free gliding are left out, so the spread isn't the whole error. These are single steps on an ideal face, and not rates of growth."}, "known_errors": ["This method's transition states missed our check against measurements: r²SCAN+rVV10 put 18 of 19, mostly of small molecules on silicon and metals, lower against the gas than experiments do, and was off by 0.38 eV on average (76% of their mean size, or 3.7 decades in a rate at 250 °C), and rev-vdW-DF2 by 0.30 eV (59%). A second check judged r²SCAN+rVV10's mean errors by pass marks that we fixed beforehand. Its measurements are mostly of small molecules, and its desorptions mostly of weakly bound ones, near 200 K. The 55 free-energy barriers to desorption from metals were 22% off, mostly too high, which passes, but is no better than guessing one value for all (rev-vdW-DF2 was 30% off, mostly too low, and misses). Without Au and Ag r²SCAN+rVV10's error is 32%, which would miss. The 31 on bare oxides and graphite were 18% off, which passes (rev-vdW-DF2 was 29% off, and misses). The 20 prefactors of desorption were 1.5 decades off, mostly too high, which only just passes, but is no better than guessing one value for all. The 16 free-energy barriers to a first reaction on metals were 26% off, mostly too low, which misses (rev-vdW-DF2 was 26% off, mostly too low, and misses). The 14 free-energy barriers to a layer's decomposition on metals were 51% off, mostly too high, which misses, and is no better than guessing one value for all (rev-vdW-DF2 was 50% off, and misses). The worst was four times too high, in a perfect layer that left its fragments no free site, and 3 more layers gave no value. The 10 chances that a precursor reacts at a collision were 4.2 decades off, too high in 8, which misses, and is no better than guessing one value for all (rev-vdW-DF2 was 4.0 decades off, too high in 8, and misses). About half of those references are our estimates from the dose that saturates a face, whereas the calculation is for its best site. The 12 chances that H₂ or CH₄ reacts at a collision with a metal were 1.6 decades off, too high in 12, which passes (rev-vdW-DF2 was 1.0 decades off, too high in 10, and passes). The 43 full layers' densities were 27% off, which misses. On metals the outcome was right for 42 of 43 molecules that react on heating, and 18 of 27 that leave whole, which misses. Another 5 of its slowest cases hadn't ended. No rate was checked for a precursor of Mo, Ru or Hf, on a native oxide, or for any precursor on a layer.", "The layer is one packing in a small periodic cell, on an ideal slab, and a missing molecule repeats in every cell. A real layer has a range of gaps, and boundaries and dirt, and can spread aside to make room. A co-reactant can also change it, as by hydrolysing a silane's remaining ligands. So these numbers don't say whether a real film grows. No barrier in a layer has been checked against a measurement.", "Forty cases on layers were searched again, from another seed and with twice the effort. In r²SCAN+rVV10, 76 bound states moved by 0.06 eV on average (5% of the binding), and three were lower by 0.2 to 0.9 eV. 126 reactions' tops moved by 0.15 eV (13% of their mean distance from the gas's level): 12 were lower by 0.2 to 1.3 eV, and 14 higher by 0.2 to 1.0. So the fastest rate at 250 °C moved over a hundredfold on 17 of 75 faces. Both searches share their potentials and their rules for sites, and can miss the same path.", "Outside the rates, energies are electronic ones, extrapolated to no smearing, with no zero-point, thermal or entropy terms and no spin–orbit coupling. They hold for this slab and coverage, and the slab's size wasn't varied for this case.", "These are calculated steps on ideal slabs, and no forecast of whether or where a film grows, even where the methods agree. A rule that we built on such steps called 22 of 50 published cases of selective deposition rightly (44%), where always saying “no selectivity” gets 25.", "The Si₃N₄ slab isn't in its lowest form. The values here count from the slab as it was prepared, unless they say otherwise."], "doubts": ["This is one patch of 1.2 nm² of one glass, whose sites differ from each other and from other patches'. Its top has tetrahedra that share an edge, which may be unusually reactive."], "on_the_full_layer": {"the_layer_alone": {"room_above_the_roomiest_site_Å": 2.8, "gap_eV": {"r²SCAN+rVV10": 2.46, "HSE06-D3(BJ)": 3.51}, "band_edges_from_the_vacuum_eV": {"r²SCAN+rVV10": {"highest_filled": -4.31, "lowest_empty": -1.85}, "HSE06-D3(BJ)": {"highest_filled": -4.91, "lowest_empty": -1.4}}, "dipole_e_Å": 0.61}, "binding": {"doubts": ["Some of these results are doubtful; see the notes after them."], "value": {"quantity": "adsorption energy of the whole precursor, which is negative where it binds", "eV": {"r²SCAN+rVV10": -0.55, "HSE06-D3(BJ)": -0.38, "optB88-vdW": -0.66, "rev-vdW-DF2": -0.5}, "agreement": "The slab's 4 methods with dispersion agree on the sign, and span 0.28 eV, or 51% of r²SCAN+rVV10's value."}, "held_by": "no bond or hydrogen bond, going by distances", "shortest_distances_Å": {"its O to an inhibitor's H": 2.48}, "height_of_its_Ru_above_the_undisturbed_layer's_highest_heavy_atom_Å": 0.9, "bader_charge_of_the_bound_molecule_e": -0.27, "notes": ["HSE06-D3(BJ)'s values are less sure, since the program warned of the bound precursor (gap may close, unstable filling)."], "notes_on_the_results": {"doubts": ["r²SCAN+rVV10 gives the bound precursor a fractional moment (0.49), as when it spreads a charge too widely."]}}, "reactions": [{"sort": "a reaction in which the face's Si–N bond parts", "equation": "RuO₄ → RuO₄*, with new covalent bonds"}, {"sort": "an attack across one of the inhibitor's π bonds", "equation": "[C₁₁H₁₉O₂]* + RuO₄ → [C₁₁H₁₉O₂]O₂RuO₂*", "outcome": "DFT converged a saddle, which in the learned potential leads from the whole precursor to the products. On the way in between the inhibitors, the potential found no hump that lay above both its own top of the reaction and a level 1.1 eV under the gas.", "values": [{"quantity": "energy of the saddle, from the layer and the gas apart", "eV": {"r²SCAN+rVV10": 0.46, "HSE06-D3(BJ)": 0.53, "optB88-vdW": 0.45, "rev-vdW-DF2": 0.66}, "agreement": "The slab's 4 methods with dispersion agree on the sign, and span 0.21 eV, or 46% of r²SCAN+rVV10's value."}, {"quantity": "barrier, from the bound precursor to the saddle", "eV": {"r²SCAN+rVV10": 1.0, "HSE06-D3(BJ)": 0.91, "optB88-vdW": 1.12, "rev-vdW-DF2": 1.15}, "agreement": "The slab's 4 methods with dispersion span 0.24 eV, or 24% of r²SCAN+rVV10's value."}, {"quantity": "reaction energy with all the products on the surface, from the layer and the gas apart", "eV": {"r²SCAN+rVV10": -0.77, "HSE06-D3(BJ)": -1.4, "optB88-vdW": -0.49, "rev-vdW-DF2": -0.35}, "agreement": "The slab's 4 methods with dispersion agree on the sign, and span 1.05 eV, or 136% of r²SCAN+rVV10's value."}], "states": [{"state": "the reaction's top", "energy_eV": 0.46, "lengths_Å": {"C107–O165": 2.0, "C106–O166": 2.1}, "height_of_its_Ru_above_the_undisturbed_layer's_highest_heavy_atom_Å": -1.5, "bonded_neighbours_Å": {"C106": "H122 1.08, C107 1.43, C104 1.47", "C107": "O108 1.32, C106 1.43, C109 1.55", "O165": "Ru164 1.74", "O166": "Ru164 1.73"}, "bader_charges_e": {"C106": 0.03, "C107": 0.81, "O165": -0.68, "O166": -0.67}, "gap_eV": {"r²SCAN+rVV10": 0.23, "HSE06-D3(BJ)": 1.07}, "dipole_e_Å": 0.33}, {"state": "the products on the surface", "energy_eV": -0.77, "lengths_Å": {"C107–O165": 1.44, "C106–O166": 1.44}, "height_of_its_Ru_above_the_undisturbed_layer's_highest_heavy_atom_Å": -1.4, "bonded_neighbours_Å": {"C106": "H122 1.09, O166 1.44, C107 1.55, C104 1.56", "C107": "O108 1.39, O165 1.44, C106 1.55, C109 1.58", "O165": "C107 1.44, Ru164 1.86", "O166": "C106 1.44, Ru164 1.87"}, "bader_charges_e": {"C106": 0.45, "C107": 1.05, "O165": -0.89, "O166": -0.93}, "gap_eV": {"r²SCAN+rVV10": 0.18, "HSE06-D3(BJ)": 0.92}, "dipole_e_Å": 0.39}], "positions_Å": {"the reaction's top": "C104 -1.34 0.59 16.35; C106 -0.02 0.94 16.90; C107 1.10 1.35 16.11; O108 0.89 1.63 14.84; C109 2.29 2.09 16.77; H122 0.02 1.20 17.95; Ru164 1.67 -1.71 17.16; O165 2.10 -0.39 16.12; O166 0.15 -1.02 17.63; O167 1.47 -3.12 16.24; O168 2.70 -1.81 18.50"}}], "not_searched": ["The clean face's reaction N–H* + RuO₄ → N–RuO₃(OH)* wasn't searched here."], "rates": {"celsius": [150, 250, 350], "gas_pressure_Pa": 10, "log10_collisions_with_a_site_per_second": [4.3, 4.3, 4.2], "the_whole_molecule": {"vibrations": "estimated", "entropy_of_adsorption_J_per_mol_K_at_250_C_and_1_bar": -141, "desorption": {"log10_prefactor_per_second_at_250_C": 15.4, "arrhenius_activation_energy_eV_at_250_C": {"r²SCAN+rVV10": 0.43, "rev-vdW-DF2": 0.38, "optB88-vdW": 0.55, "HSE06-D3(BJ)": 0.27}, "log10_rate_constant_per_second": {"r²SCAN+rVV10": [10.2, 11.2, 11.9], "rev-vdW-DF2": [10.8, 11.7, 12.3], "optB88-vdW": [8.8, 10.1, 10.9], "HSE06-D3(BJ)": [12.2, 12.8, "at once"], "spread": [3.4, 2.7, null]}}, "log10_share_of_sites_taken_if_it_did_not_react": {"r²SCAN+rVV10": [-5.9, -7.0, -7.7], "rev-vdW-DF2": [-6.5, -7.4, -8.1], "optB88-vdW": [-4.5, -5.8, -6.7], "HSE06-D3(BJ)": [-7.9, -8.6, -9.0], "spread": [3.4, 2.8, 2.3]}}, "reactions": [{"equation": "RuO₄ → RuO₄*, with new covalent bonds"}, {"equation": "[C₁₁H₁₉O₂]* + RuO₄ → [C₁₁H₁₉O₂]O₂RuO₂*, where the inhibitor's group is in square brackets", "note": "By r²SCAN+rVV10 at 250 °C its product mostly falls back, so its rate rests on the assumed further step, and would be higher if that is quicker.", "vibrations": "calculated and estimated", "over_its_transition_state_from_the_bound_molecule": {"log10_prefactor_per_second_at_250_C": 11.1, "arrhenius_activation_energy_eV_at_250_C": {"r²SCAN+rVV10": 0.97, "rev-vdW-DF2": 1.12, "optB88-vdW": 1.09, "HSE06-D3(BJ)": 0.88}, "log10_rate_constant_per_second": {"r²SCAN+rVV10": [-0.5, 1.8, 3.3], "rev-vdW-DF2": [-2.2, 0.3, 2.0], "optB88-vdW": [-1.8, 0.6, 2.3], "HSE06-D3(BJ)": [0.6, 2.6, 4.0], "spread": [2.8, 2.3, 2.0]}}, "log10_reverse_rate_constant_per_second": {"r²SCAN+rVV10": [-2.0, 0.9, 2.9], "rev-vdW-DF2": [0.7, 3.1, 4.7], "optB88-vdW": [1.4, 3.6, 5.2], "HSE06-D3(BJ)": [-10.3, -5.8, -2.8], "spread": [11.7, 9.4, 8.0]}, "log10_rate_of_first_reaching_its_product_per_site_per_second": {"r²SCAN+rVV10": [-6.4, -5.2, -4.4], "rev-vdW-DF2": [-8.7, -7.1, -6.0], "optB88-vdW": [-6.4, -5.2, -4.4], "HSE06-D3(BJ)": [-7.3, -5.9, -5.0], "spread": [2.3, 1.9, 1.6]}, "log10_rate_per_site_per_second_if_it_were_the_only_reaction": {"r²SCAN+rVV10": [-6.4, -6.2, -7.3], "rev-vdW-DF2": [-9.5, -10.2, -10.7], "optB88-vdW": [-7.7, -8.8, -9.5], "HSE06-D3(BJ)": [-7.3, -5.9, -5.0], "spread": [3.1, 4.3, 5.7]}}]}}, "on_the_layer_with_one_molecule_missing": {"the_layer_alone": {"room_above_the_roomiest_site_Å": 4.8, "gap_eV": {"r²SCAN+rVV10": 2.69, "HSE06-D3(BJ)": 3.73}, "band_edges_from_the_vacuum_eV": {"r²SCAN+rVV10": {"highest_filled": -4.55, "lowest_empty": -1.87}, "HSE06-D3(BJ)": {"highest_filled": -5.18, "lowest_empty": -1.44}}, "dipole_e_Å": 0.47}, "binding": {"value": {"quantity": "adsorption energy of the whole precursor, which is negative where it binds", "eV": {"r²SCAN+rVV10": -0.78, "HSE06-D3(BJ)": -0.72, "optB88-vdW": -0.89, "rev-vdW-DF2": -0.67}, "agreement": "The slab's 4 methods with dispersion agree on the sign, and span 0.22 eV, or 28% of r²SCAN+rVV10's value."}, "held_by": "no bond or hydrogen bond, going by distances", "shortest_distances_Å": {"its O to the face's Si": 3.13}, "height_of_its_Ru_above_the_undisturbed_layer's_highest_heavy_atom_Å": -2.9, "bader_charge_of_the_bound_molecule_e": -0.28, "notes_on_the_results": {"doubts": ["The search met a form of the layer that lies 0.19 eV below the one that it was given, and its energies count from that."]}}, "reactions": [{"sort": "a reaction in which the face's Si–N bond parts", "equation": "RuO₄ → RuO₄*, with new covalent bonds"}, {"sort": "an attack across one of the inhibitor's π bonds", "equation": "[C₁₁H₁₉O₂]* + RuO₄ → [C₁₁H₁₉O₂]O₂RuO₂*", "outcome": "DFT converged a saddle, which in the learned potential leads from the whole precursor to the products. On the way in between the inhibitors, the potential found no hump that lay above both its own top of the reaction and a level 1.1 eV under the gas.", "values": [{"quantity": "energy of the saddle, from the layer and the gas apart", "eV": {"r²SCAN+rVV10": -0.28, "HSE06-D3(BJ)": -0.3, "optB88-vdW": -0.37, "rev-vdW-DF2": -0.21}, "agreement": "The slab's 4 methods with dispersion agree on the sign, and span 0.16 eV, or 57% of r²SCAN+rVV10's value."}, {"quantity": "barrier, from the bound precursor to the saddle", "eV": {"r²SCAN+rVV10": 0.51, "HSE06-D3(BJ)": 0.42, "optB88-vdW": 0.52, "rev-vdW-DF2": 0.45}, "agreement": "The slab's 4 methods with dispersion span 0.10 eV, or 20% of r²SCAN+rVV10's value."}, {"quantity": "reaction energy with all the products on the surface, from the layer and the gas apart", "eV": {"r²SCAN+rVV10": -1.49, "HSE06-D3(BJ)": -2.17, "optB88-vdW": -1.24, "rev-vdW-DF2": -1.14}, "agreement": "The slab's 4 methods with dispersion agree on the sign, and span 1.03 eV, or 69% of r²SCAN+rVV10's value."}], "states": [{"state": "the reaction's top", "energy_eV": -0.28, "lengths_Å": {"C110–O136": 2.15, "C109–O137": 2.05}, "height_of_its_Ru_above_the_undisturbed_layer's_highest_heavy_atom_Å": -1.1, "bonded_neighbours_Å": {"C109": "H125 1.08, C110 1.42, C107 1.47", "C110": "O111 1.31, C109 1.42, C112 1.54", "O136": "Ru135 1.74", "O137": "Ru135 1.74"}, "bader_charges_e": {"C109": 0.04, "C110": 0.8, "O136": -0.72, "O137": -0.67}, "gap_eV": {"r²SCAN+rVV10": 0.06, "HSE06-D3(BJ)": 0.94}, "dipole_e_Å": 0.29}, {"state": "the products on the surface", "energy_eV": -1.49, "lengths_Å": {"C110–O136": 1.46, "C109–O137": 1.44}, "height_of_its_Ru_above_the_undisturbed_layer's_highest_heavy_atom_Å": -1.1, "bonded_neighbours_Å": {"C109": "H125 1.09, O137 1.44, C107 1.54, C110 1.55", "C110": "O111 1.37, O136 1.46, C109 1.55, C112 1.57", "O136": "C110 1.46, Ru135 1.86", "O137": "C109 1.44, Ru135 1.87"}, "bader_charges_e": {"C109": 0.45, "C110": 1.04, "O136": -0.92, "O137": -0.91}, "gap_eV": {"r²SCAN+rVV10": 0.03, "HSE06-D3(BJ)": 0.65}, "dipole_e_Å": 0.33}], "positions_Å": {"the reaction's top": "C107 -1.39 0.40 16.30; C109 -0.21 1.09 16.85; C110 0.90 1.53 16.07; O111 0.75 1.67 14.78; C112 2.30 1.38 16.67; H125 0.04 0.86 17.87; Ru135 -0.71 4.20 17.33; O136 0.73 3.62 16.53; O137 -1.42 2.62 17.49; O138 -0.31 4.84 18.84; O139 -1.59 5.20 16.28"}, "notes_on_the_results": {"doubts": ["The search met a form of the layer that lies 0.19 eV below the one that it was given, and its energies count from that."]}}], "not_searched": ["The clean face's reaction N–H* + RuO₄ → N–RuO₃(OH)* wasn't searched here."], "rates": {"celsius": [150, 250, 350], "gas_pressure_Pa": 10, "log10_collisions_with_a_site_per_second": [4.3, 4.3, 4.2], "the_whole_molecule": {"vibrations": "estimated", "entropy_of_adsorption_J_per_mol_K_at_250_C_and_1_bar": -141, "desorption": {"log10_prefactor_per_second_at_250_C": 15.4, "arrhenius_activation_energy_eV_at_250_C": {"r²SCAN+rVV10": 0.67, "rev-vdW-DF2": 0.55, "optB88-vdW": 0.78, "HSE06-D3(BJ)": 0.6}, "log10_rate_constant_per_second": {"r²SCAN+rVV10": [7.4, 8.9, 10.0], "rev-vdW-DF2": [8.8, 10.1, 10.9], "optB88-vdW": [6.1, 7.9, 9.1], "HSE06-D3(BJ)": [8.2, 9.6, 10.5], "spread": [2.7, 2.2, 1.8]}}, "log10_share_of_sites_taken_if_it_did_not_react": {"r²SCAN+rVV10": [-3.1, -4.7, -5.7], "rev-vdW-DF2": [-4.5, -5.8, -6.7], "optB88-vdW": [-1.8, -3.6, -4.9], "HSE06-D3(BJ)": [-3.9, -5.3, -6.3], "spread": [2.7, 2.2, 1.8]}}, "reactions": [{"equation": "RuO₄ → RuO₄*, with new covalent bonds"}, {"equation": "[C₁₁H₁₉O₂]* + RuO₄ → [C₁₁H₁₉O₂]O₂RuO₂*, where the inhibitor's group is in square brackets", "note": "By r²SCAN+rVV10 at 250 °C its product mostly falls back, so its rate rests on the assumed further step, and would be higher if that is quicker.", "vibrations": "calculated and estimated", "over_its_transition_state_from_the_bound_molecule": {"log10_prefactor_per_second_at_250_C": 12.0, "arrhenius_activation_energy_eV_at_250_C": {"r²SCAN+rVV10": 0.48, "rev-vdW-DF2": 0.43, "optB88-vdW": 0.5, "HSE06-D3(BJ)": 0.4}, "log10_rate_constant_per_second": {"r²SCAN+rVV10": [6.3, 7.4, 8.1], "rev-vdW-DF2": [6.9, 7.9, 8.5], "optB88-vdW": [6.1, 7.2, 8.0], "HSE06-D3(BJ)": [7.3, 8.2, 8.8], "spread": [1.2, 1.0, 0.8]}}, "log10_reverse_rate_constant_per_second": {"r²SCAN+rVV10": [-1.8, 1.1, 3.0], "rev-vdW-DF2": [1.6, 3.8, 5.3], "optB88-vdW": [2.3, 4.4, 5.8], "HSE06-D3(BJ)": [-9.7, -5.3, -2.3], "spread": [12.0, 9.7, 8.1]}, "log10_rate_of_first_reaching_its_product_per_site_per_second": {"r²SCAN+rVV10": [3.2, 2.7, 2.4], "rev-vdW-DF2": [2.4, 2.1, 1.8], "optB88-vdW": [4.0, 3.5, 3.1], "HSE06-D3(BJ)": [3.4, 2.8, 2.5], "spread": [1.6, 1.4, 1.3]}, "log10_rate_per_site_per_second_if_it_were_the_only_reaction": {"r²SCAN+rVV10": [3.2, 1.6, -0.6], "rev-vdW-DF2": [0.8, -1.7, -3.5], "optB88-vdW": [2.0, -0.8, -2.7], "HSE06-D3(BJ)": [3.4, 2.8, 2.5], "spread": [2.6, 4.5, 6.0]}}]}}, "run_times": ["annealing of the layer with the learned potential PET-MAD and D3(BJ), 2 runs (134 to 163 atoms): 588 to 930 s each on 16 vCPUs (AMD EPYC).", "search for the precursor's poses on the layer with the learned potential PET-MAD and D3(BJ), 2 runs (139 to 168 atoms): 658 to 1,335 s each on 16 vCPUs (AMD EPYC, Intel Xeon).", "search for the precursor's reaction in the layer with the learned potential PET-MAD and D3(BJ), 4 runs (139 to 168 atoms): 1,803 to 3,665 s each on 16 vCPUs (AMD EPYC, Intel Xeon).", "r²SCAN+rVV10 relaxation of a molecule in the DFT code, with the learned potential PET-MAD choosing the steps (5 atoms): 27 s on 8 vCPUs (AMD EPYC).", "r²SCAN+rVV10 single point of a molecule in the DFT code, with a search for lower electronic states (5 atoms): 35 s on 8 vCPUs (AMD EPYC).", "r²SCAN+rVV10 relaxation, with the learned potential PET-MAD choosing the steps, 17 runs (134 to 168 atoms): 45 to 221 s each on 16 vCPUs (AMD EPYC, Intel Xeon).", "anneals by molecular dynamics, and relaxations with a learned potential, and not DFT, 6 runs (139 to 168 atoms): 43 to 116 s each on one shared H100.", "r²SCAN+rVV10 single point, with a search for lower electronic states, 11 runs (134 to 168 atoms): 56 to 951 s each on 16 vCPUs (AMD EPYC, Intel Xeon).", "r²SCAN+rVV10 held relaxation, with the learned potential PET-MAD choosing the steps, 2 runs (139 to 168 atoms): 101 to 148 s each on 16 vCPUs (AMD EPYC).", "r²SCAN+rVV10 search for a saddle in the DFT code, with the learned potential PET-MAD choosing the steps, 3 runs (139 to 168 atoms): 122 to 150 s each on 16 vCPUs (AMD EPYC).", "rev-vdW-DF2 single point, with a search for lower electronic states, 2 runs (134 to 163 atoms): 37 to 45 s each on 16 vCPUs (AMD EPYC).", "optB88-vdW single point, with a search for lower electronic states, 2 runs (134 to 163 atoms): 34 to 37 s each on 16 vCPUs (AMD EPYC).", "HSE06-D3(BJ) single point, with a search for lower electronic states, 2 runs (134 to 163 atoms): 208 to 209 s each on 16 vCPUs (AMD EPYC).", "rev-vdW-DF2 single point of a molecule in the DFT code, with a search for lower electronic states (5 atoms): 14 s on 8 vCPUs (AMD EPYC).", "optB88-vdW single point of a molecule in the DFT code, with a search for lower electronic states (5 atoms): 13 s on 8 vCPUs (AMD EPYC).", "HSE06-D3(BJ) single point of a molecule in the DFT code, with a search for lower electronic states (5 atoms): 16 s on 8 vCPUs (AMD EPYC).", "rev-vdW-DF2 single points on 4 structures in the DFT code, with a search for lower electronic states, 2 runs (139 to 168 atoms): 415 to 1,184 s each on 16 vCPUs (AMD EPYC, Intel Xeon).", "optB88-vdW single points on 4 structures in the DFT code, with a search for lower electronic states, 2 runs (139 to 168 atoms): 585 to 2,147 s each on 16 vCPUs (Intel Xeon).", "HSE06-D3(BJ) single points on 4 structures in the DFT code, with a search for lower electronic states, 2 runs (139 to 168 atoms): 2,708 to 2,982 s each on 16 vCPUs (AMD EPYC, Intel Xeon).", "r²SCAN+rVV10 force constants by finite differences in the DFT code, 4 runs (134 to 168 atoms): 392 to 1,136 s each on 16 vCPUs (AMD EPYC, Intel Xeon).", "r²SCAN+rVV10 force constants by finite differences in the DFT code (5 atoms): 96 s on 8 vCPUs (AMD EPYC)."]}